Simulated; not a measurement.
{"formula": "C18H18Br2O10", "space_group": "P-1", "property": "effective masses", "method": {"name": "r²SCAN+rVV10 without spin–orbit coupling or phonons, as the bare bands' conductivity masses, averaged over each edge's carriers at 300 K", "program": "The DFT code and BoltzTraP2 26.3.1"}, "notes": ["A carrier's mass is the harmonic mean over directions.", "The distance to the next band is the least at one k-point, among the states within 0.1 eV of the edge.", "A density-of-states mass gives the effective density of states at 300 K, and can lie under the conductivity mass where a band isn't parabolic.", "Values are capped at 50 mₑ. A heavier mass is only rough, and the interpolation's noise can make it far too light.", "Coordinates of k are in the reciprocal axes of the conventional cell.", "The remaining notes are on the crystal's structure and ground state.", "In a crystal of molecules, the gap in r²SCAN+rVV10 was typically 35 to 45% narrower than by G₀W₀ in our tests."], "structure": {"cell": {"a": 4.226, "b": 10.176, "c": 11.984, "alpha": 110.01, "beta": 97.43, "gamma": 97.27}, "sites": [["C", "2i", -0.0061, 0.1798, 0.1849], ["C", "2i", 0.0263, 0.0382, 0.157], ["C", "2i", 0.1895, 0.2841, 0.2902], ["C", "2i", 0.2448, -0.0005, 0.2312], ["C", "2i", 0.3205, 0.935, 0.5888], ["C", "2i", 0.3512, 0.3605, 0.977], ["C", "2i", 0.407, 0.4154, 0.8777], ["C", "2i", 0.4102, 0.2474, 0.3635], ["C", "2i", 0.4434, 0.1049, 0.3362], ["H", "2i", -0.0203, 0.8745, 0.4535], ["H", "2i", 0.1242, 0.0413, 0.9238], ["H", "2i", 0.1112, 0.3735, 0.9997], ["H", "2i", 0.2354, 0.6902, 0.8662], ["H", "2i", 0.2145, 0.3631, 0.7984], ["H", "2i", 0.3578, 0.6031, 0.1479], ["H", "2i", 0.3725, 0.249, 0.9497], ["H", "2i", 0.4315, 0.8566, 0.2643], ["H", "2i", 0.4406, 0.6716, 0.5564], ["O", "2i", 0.1398, 0.8324, 0.4939], ["O", "2i", 0.2242, 0.792, 0.8899], ["O", "2i", 0.2609, 0.8613, 0.2014], ["O", "2i", 0.2883, 0.0623, 0.613], ["O", "2i", 0.4043, 0.5643, 0.9173], ["Br", "2i", 0.1355, 0.4762, 0.3322]], "relaxed_in": "r²SCAN+rVV10", "starting_structure": "a measured one from the Crystallography Open Database"}, "values": {"electron_mass_mₑ": 9.7, "electron_masses_by_direction_mₑ": {"at 2° from a": 3.7, "at 10° from b": 32, "at 5° from the normal to the ab plane": "over 50"}, "electron_density_of_states_mass_mₑ": 7.1, "effective_density_of_conduction_states_at_300_K_per_cm3": 4.8e+20, "conduction_bottom_at": "zone-boundary point k = (0, 0, 0.5)", "distance_to_the_next_conduction_band_eV": 0.22, "hole_mass_mₑ": 5.3, "hole_masses_by_direction_mₑ": {"along a": 1.9, "at 12° from c": 50, "at 8° from the normal to the ac plane": "over 50"}, "hole_density_of_states_mass_mₑ": 8.2, "effective_density_of_valence_states_at_300_K_per_cm3": 5.9e+20, "valence_top_at": "near k = (−0.5, 0.29, 0.26)", "distance_to_the_next_valence_band_eV": 0.0}, "ground_state": {"method": "r²SCAN+rVV10", "program": "dft", "energy_above_hull_meV_per_atom": 218, "magnetic_order": "none"}, "notes_on_the_results": {"notes": ["Electrons, whose edge lies at the zone-boundary point k = (0, 0, 0.5): 3.68 mₑ at 2° from a, 31.9 at 10° from b and 170 at 5° from the normal to the ab plane, with a harmonic mean of 9.71. Their density-of-states mass, with all bands and valleys, is 7.12 mₑ. At the edge's own wavevector, the next band lies 0.36 eV higher. Among the states within 0.1 eV of the edge, that vertical distance falls to about 0.22 eV.", "Holes, whose edge lies at a point near k = (−0.5, 0.29, 0.26): 1.87 mₑ along a, 49.8 at 12° from c and 67 at 8° from the normal to the ac plane, with a harmonic mean of 5.27. Their density-of-states mass, with all bands and valleys, is 8.17 mₑ. At the edge's own wavevector, the next band lies 0.04 eV lower. Among the states within 0.1 eV of the edge, that vertical distance falls to zero.", "The remaining notes are on the crystal's structure and ground state.", "Its volume ends 6% smaller than in the measured structure from which it began. The calculation leaves out thermal and zero-point expansion."], "on_the_method": {"known_error": "We have no test on crystals of molecules or on bands as narrow as its electrons' and holes', whose masses depend strongly on the functional, and whose real carriers often hop as small polarons."}}, "run_times": {"this_property": ["r²SCAN+rVV10 single point with band energies, 6 runs (48 atoms, 24 k-points): from 11 s (bands at 1 k-point) to 69 s (bands at 300 k-points) on 16 vCPUs (Intel Xeon), summing to 4.0 min.", "BoltzTraP2, band interpolation and Boltzmann transport (48 atoms, 5 bands, 434 irreducible k-points): 5 s on 4 vCPUs (AMD EPYC).", "Together these used 64 vCPU-minutes."]}}